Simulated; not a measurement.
{"material": "Hf0.5Zr0.5O2 with uncompensated vacancies on 3.12% of the O sites, as a (111) film at +2% biaxial strain", "wanted": "its permittivity, stiffness and piezoelectric constants", "series": ["Hf0.5Zr0.5O2 with n uncompensated anion vacancies, in a cell of 32 formula units, as a (111) film at +2% strain: the number n changes", "Hf0.5Zr0.5O2 with 2 uncompensated anion vacancies, in a cell of 32 formula units, as a (111) film: the strain changes", "Fluorite oxides with 2 uncompensated anion vacancies, in a cell of 32 formula units, as a (111) film at +2% strain: the host changes"], "method": "Plane-wave PAW DFT in our DFT code, at 0 K, in a neutral periodic cell of 32 formula units, Hf16Zr16O62, with a smooth cutoff centred at 570 eV (510 in HSE06). Structures were searched with the learned potential PET-MAD, and relaxed on the forces of r²SCAN+rVV10. The cations are in one fixed quasi-random arrangement. Vacancies and guest anions are on the lowest sites that a search of each stress-free phase found. The search for the tetragonal phase leans against forms in which Hf and Zr lose their eighth bond, so such a form can lie lower. The film is a bulk cell with no surfaces, whose plane is held at this strain from the same composition's stress-free polar phase (positive is tensile). It can stretch and shear out of that plane. The other phases are clamped to that plane, each in the lowest of the orientations that fit it best. One that wasn't found may last in an orientation that fits less well. Values in r²SCAN, PBEsol and LDA are each relaxed again in that functional, on its own lattice. Gaps are between the last filled and the first empty level on four k-points that include Γ, after a search for lower electronic states, and HSE06's are on the r²SCAN+rVV10 structures. Optical permittivities and Born charges are by perturbation theory, on k-points that our DFT code refines. The ions' harmonic response, the stiffness and the Berry phases are by finite differences on the k-point (¼, ¼, ¼).", "definitions": "Permittivities are relative and at fixed strain, stiffnesses are at fixed field, and piezoelectric constants are the proper ones. All are those of one domain, with no part from moving walls, hopping defects or a change of phase. Axes 1, 2 and 3 are x, y and z, which lie along or near each cell's a, b and c. In the polar phase a is the long axis, and c points along the polarisation as counted from the fluorite structure. The tetragonal phase has a cell like the fluorite's, and its fourfold axis is that of its largest shift, which is usually a. d33f is along the normal of the film, with the plane across it clamped. A mean is a third of the trace. Stiffnesses are the slopes of the stress in the strained state, and C13 is that of σ3. The effective polar frequency is that at which one vibration with all the Born charges' strength would give the ions' part of the permittivity. The shifts are means along axis 3, for a field or a strain along it, and linearity is tested only there. Coordinations are Hoppe's effective ones.", "known_errors": ["Mean errors of r²SCAN+rVV10 against measurements at room temperature, with marks that were set beforehand: monoclinic and polar fluorites' static permittivity, 17% on 4 values (mark 25%); bulk yttria-stabilised zirconia's static permittivity, 21% on 4 values (mark 20%) and 44% on 1 change with doping, which misses; doped tetragonal and cubic films' static permittivity, 41% on 6 values (mark 25%), which misses; yttria-stabilised zirconia's optical permittivity, 9% on 1 value (mark 10%).", "For HfO2 and its alloys alone, the sizes were off by these amounts: static permittivity −31 to +145% (8 values).", "For ZrO2 and its alloys alone, the sizes were off by these amounts: static permittivity −11 to +27% (6 values); optical permittivity +9% (1 value).", "Laboratories differ by up to about half on these permittivities. Stiffnesses, piezoelectric constants, strained films and uncompensated vacancies weren't checked against measurements.", "Against denser k-meshes, in one or two doped cells, the semilocal permittivities, stiffnesses and e33 moved by 0.2% at most, and the shears' e by under 2%, but the one k-point splits tetragonal HfO2's two equal principal values by up to 6%.", "In 16 polar cells VASP, along our DFT code's patterns of shifts, differed on average by 2.9% in the ions' part of ε33, 3.7% in e33 and 0.6% in C33.", "In 3 doped hafnias, the standard deviation between two or three quasi-random arrangements was 0 to 2% in the monoclinic phase's mean static permittivity, 1 to 5% in the polar one's, 18 to 39% in the tetragonal one's and 7 to 43% in e33.", "In 5 doped zirconias, the standard deviation between two or three quasi-random arrangements was 0 to 1% in the monoclinic phase's mean static permittivity, 1 to 10% in the polar one's, 2 to 7% in the tetragonal one's and 3 to 32% in e33."], "doubts": ["Some of these results are doubtful; see the notes after them."], "phases": {"polar orthorhombic (Pca2₁)": {"mean_static_permittivity": {"r²SCAN+rVV10": 25.2, "r²SCAN": 26.2, "PBEsol": 26.6, "LDA": 24.9}, "static_permittivity_normal_to_the_film": {"r²SCAN+rVV10": 23.6, "r²SCAN": 24.5, "PBEsol": 24.9, "LDA": 23.4}, "static_permittivity_11_22_33": {"r²SCAN+rVV10": [21.6, 27.2, 26.7], "r²SCAN": [22.1, 28.4, 28.0], "PBEsol": [23.1, 29.2, 27.6], "LDA": [21.9, 27.3, 25.4]}, "mean_optical_permittivity": {"r²SCAN+rVV10": 5.28, "r²SCAN": 5.26, "PBEsol": 5.8, "LDA": 5.83}, "e33_C_per_m2": {"r²SCAN+rVV10": -1.75, "r²SCAN": -1.7, "PBEsol": -1.68, "LDA": -1.76}, "e31_C_per_m2": {"r²SCAN+rVV10": -2.14, "r²SCAN": -2.59, "PBEsol": -2.03, "LDA": -1.54}, "e32_C_per_m2": {"r²SCAN+rVV10": -1.74, "r²SCAN": -1.83, "PBEsol": -1.68, "LDA": -1.53}, "e15_C_per_m2": {"r²SCAN+rVV10": -0.35, "r²SCAN": -0.44, "PBEsol": -0.35, "LDA": -0.24}, "e24_C_per_m2": {"r²SCAN+rVV10": 0.68, "r²SCAN": 0.67, "PBEsol": 0.74, "LDA": 0.77}, "d33f_pm_per_V": {"r²SCAN+rVV10": -1.68, "r²SCAN": -1.83, "PBEsol": -1.44, "LDA": -1.19}, "C11_C22_C33_GPa": {"r²SCAN+rVV10": [323, 369, 348], "r²SCAN": [291, 364, 349], "PBEsol": [313, 353, 333], "LDA": [356, 372, 344]}, "C23_C13_C12_GPa": {"r²SCAN+rVV10": [109, 86, 117], "r²SCAN": [107, 73, 103], "PBEsol": [108, 88, 116], "LDA": [117, 106, 138]}, "C44_C55_C66_GPa": {"r²SCAN+rVV10": [85, 77, 117], "r²SCAN": [83, 68, 111], "PBEsol": [79, 72, 112], "LDA": [84, 83, 122]}, "gap_eV": {"r²SCAN+rVV10": 1.64, "r²SCAN": 1.62, "PBEsol": 1.32, "LDA": 1.29, "HSE06": 2.26}, "lattice_constants_A": {"r²SCAN+rVV10": [5.296, 5.086, 5.077], "r²SCAN": [5.311, 5.099, 5.092], "PBEsol": [5.286, 5.08, 5.068], "LDA": [5.241, 5.043, 5.025]}, "what_explains_them_in_r²SCAN+rVV10": {"angles_deg": [91.4, 91.4, 91.2], "volume_per_cation_site_A3": 34.16, "density_g_per_cm3": 8.063, "by_element": {"Hf": {"coordination": 6.6, "bond_A": 2.143, "bader_charge_e": 2.72, "mean_born_charge_e": 5.29, "shift_against_O_pm_per_MV_per_cm": 0.84, "shift_against_O_pm_per_percent_of_strain": -1.17}, "Zr": {"coordination": 6.3, "bond_A": 2.15, "bader_charge_e": 2.55, "mean_born_charge_e": 5.12, "shift_against_O_pm_per_MV_per_cm": 0.96, "shift_against_O_pm_per_percent_of_strain": -1.38}, "O": {"coordination": 3.4, "bond_A": 2.146, "bader_charge_e": -1.36, "mean_born_charge_e": -2.69}}, "mean_stress_in_the_plane_GPa": 6.8, "anions'_mean_polar_shift_A": 0.285, "vacancies'_and_guest_anions'_sites": [{"what": "anion vacancy", "bonded_sites": ["Zr", "Zr", "Zr", "Zr"], "nearest_vacancy_A": 3.5}, {"what": "anion vacancy", "bonded_sites": ["Hf", "Zr", "Zr", "Zr"], "nearest_vacancy_A": 3.5}], "effective_polar_frequency_per_cm": 293, "ions'_part_of_the_permittivity_33": {"linear": 21.5, "between fields of ±1 MV/cm": 21.5}, "with_the_ions_clamped": {"e33_C_per_m2": 0.64, "C33_GPa": 404}, "ions'_part_of_e33_C_per_m2": {"linear": -2.39, "between strains of ±0.5%": -2.39}}}, "tetragonal (P4₂/nmc)": {"orientation": "It has its fourfold axis at about 55° to the film's normal.", "mean_static_permittivity": {"r²SCAN+rVV10": 35.3, "r²SCAN": 33.1, "PBEsol": 31.8, "LDA": 34.3}, "static_permittivity_normal_to_the_film": {"r²SCAN+rVV10": 35.6, "r²SCAN": 31.8, "PBEsol": 30.0, "LDA": 36.0}, "static_permittivity's_principal_values": {"r²SCAN+rVV10": [18.9, 41.0, 46.0], "r²SCAN": [19.0, 38.6, 41.8], "PBEsol": [20.2, 36.2, 38.9], "LDA": [20.2, 37.4, 45.3]}, "mean_optical_permittivity": {"r²SCAN+rVV10": 5.28, "r²SCAN": 5.25, "PBEsol": 5.82, "LDA": 5.88}, "gap_eV": {"r²SCAN+rVV10": 1.3, "r²SCAN": 1.31, "PBEsol": 0.95, "LDA": 0.89, "HSE06": 1.91}, "lattice_constants_A": {"r²SCAN+rVV10": [5.218, 5.095, 5.085], "r²SCAN": [5.238, 5.109, 5.098], "PBEsol": [5.203, 5.089, 5.078], "LDA": [5.151, 5.051, 5.039]}, "share_of_Hf_and_Zr_with_eight_bonds_of_those_that_vacancies_allow": {"r²SCAN+rVV10": 0.38, "r²SCAN": 0.29, "PBEsol": 0.29, "LDA": 0.46}, "what_explains_them_in_r²SCAN+rVV10": {"angles_deg": [91.2, 92.2, 92.1], "volume_per_cation_site_A3": 33.74, "density_g_per_cm3": 8.163, "by_element": {"Hf": {"coordination": 6.3, "bond_A": 2.122, "bader_charge_e": 2.73, "mean_born_charge_e": 5.31, "shift_against_O_pm_per_MV_per_cm": 1.73}, "Zr": {"coordination": 6.3, "bond_A": 2.154, "bader_charge_e": 2.55, "mean_born_charge_e": 5.05, "shift_against_O_pm_per_MV_per_cm": 1.61}, "O": {"coordination": 3.3, "bond_A": 2.139, "bader_charge_e": -1.36, "mean_born_charge_e": -2.67}}, "mean_stress_in_the_plane_GPa": 2.3, "anions'_mean_tetragonal_shift_along_a_b_c_A": [0.3, 0.0, 0.0], "vacancies'_and_guest_anions'_sites": [{"what": "anion vacancy", "bonded_sites": ["Hf", "Zr", "Zr", "Zr"], "nearest_vacancy_A": 4.5}, {"what": "anion vacancy", "bonded_sites": ["Zr", "Zr", "Zr", "Zr"], "nearest_vacancy_A": 4.5}], "effective_polar_frequency_per_cm": 237, "ions'_part_of_the_permittivity_33": {"linear": 40.4, "between fields of ±1 MV/cm": 40.7}}}, "monoclinic (P2₁/c)": {"orientation": "It has its long axis (when stress-free) at about 55° to the film's normal, its twofold axis at about 55° to the film's normal and the normal within its obtuse angle.", "mean_static_permittivity": {"r²SCAN+rVV10": 20.1, "r²SCAN": 20.4, "PBEsol": 21.0, "LDA": 20.0}, "static_permittivity_normal_to_the_film": {"r²SCAN+rVV10": 20.7, "r²SCAN": 21.1, "PBEsol": 21.6, "LDA": 20.6}, "static_permittivity's_principal_values": {"r²SCAN+rVV10": [17.5, 20.9, 21.9], "r²SCAN": [17.4, 21.5, 22.3], "PBEsol": [17.9, 22.0, 23.0], "LDA": [17.4, 20.8, 21.9]}, "mean_optical_permittivity": {"r²SCAN+rVV10": 5.31, "r²SCAN": 5.29, "PBEsol": 5.83, "LDA": 5.85}, "gap_eV": {"r²SCAN+rVV10": 1.37, "r²SCAN": 1.34, "PBEsol": 1.05, "LDA": 1.03, "HSE06": 1.91}, "lattice_constants_A": {"r²SCAN+rVV10": [5.1, 5.319, 4.948], "r²SCAN": [5.12, 5.329, 4.962], "PBEsol": [5.094, 5.316, 4.937], "LDA": [5.045, 5.279, 4.897]}, "what_explains_them_in_r²SCAN+rVV10": {"angles_deg": [90.1, 95.2, 90.8], "volume_per_cation_site_A3": 33.42, "density_g_per_cm3": 8.241, "by_element": {"Hf": {"coordination": 6.7, "bond_A": 2.127, "bader_charge_e": 2.72, "mean_born_charge_e": 5.3, "shift_against_O_pm_per_MV_per_cm": 0.55}, "Zr": {"coordination": 6.3, "bond_A": 2.136, "bader_charge_e": 2.52, "mean_born_charge_e": 5.01, "shift_against_O_pm_per_MV_per_cm": 0.57}, "O": {"coordination": 3.4, "bond_A": 2.128, "bader_charge_e": -1.35, "mean_born_charge_e": -2.66}}, "mean_stress_in_the_plane_GPa": -1.9, "vacancies'_and_guest_anions'_sites": [{"what": "anion vacancy", "bonded_sites": ["Zr", "Zr", "Zr", "Zr"], "nearest_vacancy_A": 2.5}, {"what": "anion vacancy", "bonded_sites": ["Zr", "Zr", "Zr"], "nearest_vacancy_A": 2.5}], "effective_polar_frequency_per_cm": 343, "ions'_part_of_the_permittivity_33": {"linear": 15.9, "between fields of ±1 MV/cm": 15.9}}}}, "changes": {"from": "Hf0.5Zr0.5O2 with uncompensated vacancies on 3.12% of the O sites, as a (111) film at 0% biaxial strain", "the polar phase's static permittivity normal to the film": {"r²SCAN+rVV10": 0.7, "r²SCAN": 0.9, "PBEsol": 0.7, "LDA": 0.7, "methods_agree_on_the_sign": "yes"}, "the polar phase's e33, in C/m²": {"r²SCAN+rVV10": 0.1, "r²SCAN": -0.03, "PBEsol": 0.09, "LDA": 0.22, "methods_agree_on_the_sign": "no"}, "the polar phase's d33 with its plane clamped, in pm/V": {"r²SCAN+rVV10": 0.97, "r²SCAN": 0.93, "PBEsol": 1.04, "LDA": 1.1, "methods_agree_on_the_sign": "yes"}, "the tetragonal phase's static permittivity normal to the film, with its fourfold axis at about 55° to the film's normal": {"r²SCAN+rVV10": -31.2, "r²SCAN": -53.8, "PBEsol": -40.0, "LDA": -14.6, "methods_agree_on_the_sign": "yes"}}, "r²SCAN+rVV10_structure_of_the_polar_phase": {"cell_A": [[10.59, -0.112, -0.137], [-0.114, 10.171, -0.137], [-0.114, -0.112, 10.152]], "fractional_positions": {"Hf": "0.9846 0.9911 0.0008; 0.9840 0.9887 0.5013; 0.0165 0.7591 0.2492; 0.9835 0.4893 0.5007; 0.0157 0.2568 0.7491; 0.7344 0.7566 0.5002; 0.7332 0.2573 0.5002; 0.5155 0.7570 0.7470; 0.5167 0.7593 0.2475; 0.4841 0.4902 0.9980; 0.4829 0.4902 0.5002; 0.5149 0.2593 0.7478; 0.2661 0.9943 0.2509; 0.2338 0.7604 0.9994; 0.2351 0.7584 0.5009; 0.2327 0.2580 0.0019", "Zr": "0.0149 0.7568 0.7480; 0.9861 0.4897 0.0053; 0.0111 0.2591 0.2518; 0.7657 0.9939 0.7496; 0.7676 0.9923 0.2535; 0.7355 0.7573 0.0005; 0.7667 0.4924 0.7523; 0.7675 0.4949 0.2501; 0.7350 0.2566 0.0007; 0.4838 0.9896 0.9994; 0.4838 0.9895 0.5014; 0.5146 0.2572 0.2472; 0.2656 0.9948 0.7499; 0.2663 0.4937 0.7499; 0.2698 0.4991 0.2472; 0.2323 0.2571 0.4977", "O": "0.8627 0.8600 0.8752; 0.8844 0.8570 0.6245; 0.8655 0.8535 0.3753; 0.8868 0.8581 0.1257; 0.9336 0.5922 0.8205; 0.8184 0.5891 0.5663; 0.9402 0.5891 0.3205; 0.8191 0.5893 0.0704; 0.8653 0.3572 0.8803; 0.8846 0.3552 0.6246; 0.8654 0.3548 0.3677; 0.9342 0.0938 0.8234; 0.8174 0.0907 0.5687; 0.9354 0.0887 0.3261; 0.8209 0.0949 0.0758; 0.6129 0.8919 0.8747; 0.6346 0.8914 0.6246; 0.6148 0.8930 0.3758; 0.6354 0.8930 0.1246; 0.6829 0.6591 0.8191; 0.5700 0.6577 0.5713; 0.6850 0.6630 0.3189; 0.5690 0.6576 0.0722; 0.6134 0.3941 0.8751; 0.6345 0.3932 0.6244; 0.6124 0.3922 0.3767; 0.6388 0.3918 0.1246; 0.6828 0.1604 0.8175; 0.5691 0.1598 0.5712; 0.6829 0.1586 0.3216; 0.5681 0.1580 0.0717; 0.3623 0.8571 0.8735; 0.3855 0.8555 0.6249; 0.3629 0.8575 0.3735; 0.3843 0.8581 0.1253; 0.4352 0.5920 0.8224; 0.3199 0.5933 0.5712; 0.4378 0.5950 0.3233; 0.3183 0.5930 0.0665; 0.3636 0.3566 0.8739; 0.3859 0.3577 0.6245; 0.3568 0.3636 0.3742; 0.3860 0.3598 0.1232; 0.4349 0.0929 0.8209; 0.3168 0.0886 0.5693; 0.4328 0.0937 0.3235; 0.3173 0.0937 0.0724; 0.1135 0.8938 0.8766; 0.1348 0.8920 0.6241; 0.1155 0.8947 0.3758; 0.1349 0.8965 0.1252; 0.1836 0.6596 0.8208; 0.0699 0.6581 0.5694; 0.1833 0.6597 0.3218; 0.0701 0.6628 0.0724; 0.1158 0.3927 0.8748; 0.1325 0.3969 0.6160; 0.1304 0.3943 0.1324; 0.1837 0.1609 0.8208; 0.0689 0.1557 0.5764; 0.1822 0.1617 0.3168; 0.0682 0.1614 0.0657"}}, "notes_on_the_results": {"doubts": ["In every method the tetragonal cell has distorted with the cell's own period, and only 29 to 46% of the Hf and Zr that could have eight bonds keep them. That can halve its permittivity.", "The tetragonal phase's atoms moved further after its cell was relaxed, which leaves a stress of 0.4 GPa in PBEsol."]}, "run_times": ["one phase's search with PET-MAD, and its r²SCAN+rVV10 relaxations in our DFT code, 3 runs (96 atoms): 60 to 85 s each on 4 vCPUs (AMD EPYC).", "r²SCAN+rVV10 single points in our DFT code with a vacancy on each distinct site, and relaxations with steps from PET-MAD, 4 runs (94 to 95 atoms): 2,392 to 3,809 s each on 4 vCPUs (AMD EPYC).", "r²SCAN+rVV10 single points in our DFT code with a vacancy on each distinct site, and relaxations with steps from PET-MAD, 2 runs (94 atoms): 1,527 to 1,548 s each on 8 vCPUs (AMD EPYC).", "one phase's r²SCAN+rVV10 relaxations in our DFT code as a clamped film, with starts and steps from PET-MAD, 3 runs (94 atoms): 292 to 1,966 s each on 8 vCPUs (AMD EPYC, Intel Xeon).", "r²SCAN+rVV10 relaxations and responses to fields and strains, for 3 phases, in our DFT code (94 atoms): 5,767 s on 16 vCPUs (AMD EPYC).", "the phases relaxed again in r²SCAN, in our DFT code, with steps from PET-MAD (94 atoms): 430 s on 8 vCPUs (AMD EPYC).", "r²SCAN relaxations and responses to fields and strains, for 3 phases, in our DFT code (94 atoms): 120 s on one H100.", "the phases relaxed again in PBEsol, in our DFT code, with steps from PET-MAD (94 atoms): 926 s on 8 vCPUs (Intel Xeon).", "PBEsol relaxations and responses to fields and strains, for 3 phases, in our DFT code (94 atoms): 1,807 s on 16 vCPUs (AMD EPYC).", "the phases relaxed again in LDA, in our DFT code, with steps from PET-MAD (94 atoms): 1,063 s on 8 vCPUs (Intel Xeon).", "LDA relaxations and responses to fields and strains, for 3 phases, in our DFT code (94 atoms): 3,797 s on 16 vCPUs (Intel Xeon).", "HSE06 single points in our DFT code, with a search for lower electronic states (94 atoms): 79 s on one H100."]}